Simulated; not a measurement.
{"formula": "C12H8MnN2O4", "space_group": "C2/c", "property": "magnetocrystalline anisotropy and orbital moments", "method": {"name": "r²SCAN with spin–orbit coupling, in the projected form, by second variation", "program": "dft", "known_error": "On insulators with first-row d³ or high-spin d⁵ ions in our tests, it missed the measured anisotropy by up to 0.35 meV per magnetic atom. On eight of those in the DFT code, second variation missed by up to 0.13 meV, which was half of that crystal's measured value, and gave the wrong sign for one with a tiny anisotropy. r²SCAN has no unique form for spins that can tilt. On 60 random magnets with small cells, in the DFT code but with older PAW data and coarser k-meshes, the spin–orbit part in its multicollinear form, which we trust less, differed from the projected form's by a median of 21%, and had the other sign for 6. In the projected form, second variation came within 10% of self-consistent runs for 56 of the 58 of those that had both."}, "notes": ["The anisotropy is for 0 K, and includes the dipolar energy.", "The remaining notes are on the crystal's structure and ground state.", "Without a U, the gap in r²SCAN+rVV10 of a compound with moments on an open d shell can be several times too narrow.", "r²SCAN+rVV10 can choose the wrong magnetic order, or give one to a crystal that really has none."], "caution": "Some of these results are doubtful; see the notes after them.", "values": {"anisotropy_constant_MJ_per_m3": 0.0013, "anisotropy_energy_meV_per_magnetic_atom": 0.0021, "easy_axis": "[1 0 0.81]", "hard_axis": "[−0.03 0 1]", "direction_is_clear_of_the_known_error": false}, "structure": {"cell": {"a": 15.105, "b": 8.691, "c": 8.784, "beta": 115.67}, "sites": [["N", "8f", 0.0934, 0.2261, 0.1619], ["H", "8f", 0.0167, 0.1784, 0.5729], ["H", "8f", 0.0914, 0.0392, 0.8253], ["H", "8f", 0.2123, 0.2617, 0.3883], ["H", "8f", 0.2286, 0.4857, 0.9783], ["Mn", "4e", 0, 0.3836, 0.25], ["C", "8f", 0.0607, 0.1643, 0.0073], ["C", "8f", 0.1217, 0.0875, 0.9514], ["C", "8f", 0.1391, 0.3864, 0.6531], ["C", "8f", 0.1891, 0.2103, 0.2653], ["C", "8f", 0.2205, 0.0725, 0.0592], ["C", "8f", 0.2447, 0.3669, 0.7784], ["O", "8f", 0.0803, 0.4358, 0.7074], ["O", "8f", 0.1173, 0.3488, 0.5019]], "relaxed_in": "r²SCAN+rVV10", "starting_structure": "a measured one from the Crystallography Open Database"}, "ground_state": {"method": "r²SCAN+rVV10", "program": "dft", "energy_above_hull_meV_per_atom": 212, "magnetic_order": "antiferromagnetic"}, "notes_on_the_results": {"notes": ["In the calculated order, spins are opposed in all of the Mn–Mn pairs at 4.84 Å. The real crystal's pattern can be another.", "Spin–orbit coupling is added to the collinear state by second variation. In r²SCAN the spin moments within atomic spheres are Mn ±4.18 μB. Without spin–orbit coupling, and on a rough k-mesh, the gap is about 1.7 eV.", "The easiest direction comes out as [1 0 0.81]. Spins along b cost 0.0021 meV per magnetic atom more, and along [−0.03 0 1], the hardest, 0.0272. The barrier between the first two is K = 0.0013 MJ/m³, to within about 0.0002 from the k-points and their smearing. K is less than semilocal functionals usually miss by in an insulator, so which direction is easier isn't settled.", "In meV per magnetic atom, the energy along b less that along [1 0 0.81] is made of −0.0021 from spin–orbit coupling in second variation and +0.0042 from the dipolar fields between the atoms (without a sample's shape). Half the change in each element's spin–orbit energy is N −0.0015, H +0.0000, Mn +0.0078, C −0.0010, O −0.0069. That splits what two elements cause together equally between them, and would add up to the first part if second order were exact.", "Orbital moments projected on orthogonalised (Löwdin) atomic orbitals are all under 0.002 μB.", "The elements' parts nearly cancel, so second variation may be far off a self-consistent result.", "The dipolar part is summed over the spin density of the run without spin–orbit coupling. It leaves out each atom's field on itself, taking an atom to be all the points that lie nearest to it. With touching spheres as the atoms, it would be −0.0003 meV per magnetic atom, in place of +0.0042.", "In its projected form, r²SCAN sees the spin density only along the direction that is being tested, so a tilt of the spins away from that direction has no exchange field.", "The finest k-mesh has 216 points, with a smearing of 0.05 eV. The directions are compared by their free energies at that smearing. The PAW data and the cutoff, of 594 eV, are the defaults of the DFT code.", "The remaining notes are on the crystal's structure and ground state.", "Its volume ends 7% smaller and its cell's b ends 7% shorter than in the measured structure from which it began."]}, "run_times": {"this_property": ["r²SCAN single point (54 atoms, 3×3×3 k-mesh, spin-polarised): 28 s on 8 vCPUs (Intel Xeon).", "NumPy and SciPy, dipolar sum over the spin density: 39 s on 8 vCPUs (Intel Xeon).", "r²SCAN single point with force-theorem magnetic anisotropy, continued from the converged state (54 atoms, 3×3×3 k-mesh, 6×6×6 k-mesh for the non-self-consistent bands, spin-polarised): 4.9 min on 8 vCPUs (Intel Xeon).", "Together these used 48 vCPU-minutes."]}}